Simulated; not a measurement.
{"series": "Guests making the same hops into vacancies of amorphous Ru₇₀Ta₃₀, in which only the guest changes", "guest": "Li", "host": "amorphous Ru₇₀Ta₃₀", "what": "One Li atom on a site of Ru, hopping into a vacancy of that site's element beside it. A real glass needn't diffuse by vacancies, which can close up, above all when it's warm.", "method": "Plane-wave PAW DFT in our DFT code, in neutral cells at the host's own lattice, with a Gaussian smearing of 0.1 eV and no vibrational terms. r²SCAN relaxed the atoms to about 0.025 eV/Å, and ran climbing-image elastic bands to 0.06, at the one k-point (¼, ¼, ¼) and without the program's default test that a top has only one unstable direction. Its energies are single points with a search for lower electronic states, on a shifted 2×2×2 mesh, with a smooth cutoff centred on 510 eV, and are extrapolated to no smearing. PBEsol and RPBE have the same structures, scaled to the host's volume in that functional, with no relaxation or search of their own, so a very low barrier can come out negative. They start from r²SCAN's state, or for a foreign guest from V to Ni afresh, with a moment on it.", "search": "The learned potential PET-MAD-S 1.6 tried 24 random vacancies, each with up to three of its nearest like atoms. 16 stayed open at both ends of a hop with a barrier, and each took its easiest such hop. r²SCAN ran 12 of them for the host's own atom, and these are among those that it confirmed. So they aren't a fair sample of all its sites, and probably favour that atom over a guest. A guest starts from that atom's band. The potential also relaxed three bowed paths for it, and r²SCAN ran the lowest that went another way, if that was about as low. Other neighbours' hops, and the vacancy's way back round the guest, weren't tried.", "definitions": "The substitution energy is that of exchanging a host atom for the guest, with both elements as reservoirs. It and the binding count from any lower state to which the host relaxed once its atom was put back (host_settled_by_eV). A vacancy's formation energy is against its own element too. The binding is positive where the guest makes the vacancy cheaper to form. The barrier is the path's top over its start. The activation over the host's own atom is the guest's barrier, less that atom's on the same hop and less the binding. An element's reference is its crystal, relaxed in each functional: body-centred cubic Li; hexagonal close-packed Ru. A rate is (kT/h) exp(−barrier/kT), with that prefactor assumed, for a guest that is already at the start. It ignores the hop back, and so is no rate of diffusion. Neighbours lie within 0.45 Å of the sum of the two covalent radii. Charges and volumes are Bader's, and are null where the program warned of unstable basins at or beside the guest, and for Be, whose charges proved erratic. Moments are Hirshfeld's, and in a host that is otherwise no magnet a small one on the cell alone may be an artefact. atoms_near lists those within 3.6 Å of the guest, by their x, y and z from it in Å. band is at the one k-point, and gives each image's distance of the guest from its start in Å, and its energy in eV. Of the other bands, an unfinished one was usually stopped as too high, so its top is no saddle, and one to no well ends under 0.05 eV below its top. band's_warnings are the program's own codes. estimated_change_at_a_relaxed_volume_eV comes from the pressures and the bulk modulus, and isn't included in any value.", "lab_check": "This missed its check. In 14 cases in glasses of metals alone, changes between guests in the main method's mean activation over the host's own atom were set against those in measured activation energies of diffusion (Hahn et al., 1987; Dörner and Mehrer, 1991; Sharma et al., 1994; Faupel et al., 2003). They were off by a mean of 0.28 eV, or 99% of their measured size, and 3 of the 6 over 0.3 eV had the right sign. No barrier, binding, substitution energy or vacancy's energy was checked by itself.", "known_errors": "Sites differ, and one guest's barriers in one host scatter by a median 60% of their mean. A missed path leaves a barrier too high. Twice as many bowed paths from another seed moved 48 barriers by a mean of 0.000 eV (0.0% of their mean size). Going from the one k-point to the mesh moved 1309 barriers of voids and vacancies by a mean of 0.05 eV (5% of their mean size), and a 3×3×3 mesh then moved 16 voids' barriers by a mean of 0.02 eV (1% of their mean size). VASP's r²SCAN, on the same structures, differed from 23 barriers by a mean of 0.005 eV (0.5% of their mean size). The test of a top's order left 13 voids' barriers unchanged, 12 of them in metallic glasses. Three more, in trial cells of nitrides, gave no comparison, as the repeat found a lower start. No larger cell was tried.", "the_host": {"cells": "3 periodic cells with no surface, chosen from four or five for a low energy and no strong Bragg peak, though so small a cell can be partly ordered or demixed. Learned potentials quenched them from the melt (NEP89, under 1 GPa, at about 100 K/ps; PET-MAD-S 1.6 at about 60 K/ps). The learned PET-MAD-S 1.6 annealed each briefly and kept whichever of 460 or more local disturbances, swaps of unlike atoms among them, lowered it, and r²SCAN relaxed it to about zero stress. Such a glass can still settle further, and a deposited film can be more porous, less pure or crystalline.", "atoms_in_a_cell": {"Ru": 70, "Ta": 30}, "in_r²SCAN_without_spin": {"density_g_cm3": 13.65, "one_cell's_rough_bulk_modulus_GPa": 280, "states_at_the_Fermi_level_per_eV_and_atom": 0.82, "mean_Bader_charges_e": {"Ru": -0.55, "Ta": 1.28}}}, "over_the_hops": {"on_Ru_sites": {"substitution_energy_eV": {"count": 4, "mean": {"r²SCAN": 0.56, "PBEsol": 0.56, "RPBE": 0.52}, "r²SCAN's_range": [0.36, 0.82], "r²SCAN's_standard_error": 0.1, "methods'_agreement_beyond_0.05_eV": {"on_each_member's_sign": {"agree": 4, "disagree": 0}, "on_each_pair's_order": {"agree": 6, "disagree": 0}}}, "binding_to_the_vacancy_eV": {"count": 2, "mean": {"r²SCAN": 0.03, "PBEsol": 0.07, "RPBE": 0.05}, "r²SCAN's_range": [0.02, 0.05], "r²SCAN's_standard_error": 0.02, "methods'_agreement_beyond_0.05_eV": {"on_each_member's_sign": {"agree": 1, "disagree": 0, "too_close_to_tell": 1}, "on_each_pair's_order": {"agree": 0, "disagree": 0, "too_close_to_tell": 1}}}, "barrier_eV": {"count": 2, "mean": {"r²SCAN": 0.11, "PBEsol": 0.09, "RPBE": 0.09}, "r²SCAN's_range": [0.09, 0.13], "r²SCAN's_standard_error": 0.02, "methods'_agreement_beyond_0.05_eV": {"on_each_member's_sign": {"agree": 2, "disagree": 0}, "on_each_pair's_order": {"agree": 0, "disagree": 0, "too_close_to_tell": 1}}}, "activation_over_the_host's_own_atom_eV": {"count": 2, "mean": {"r²SCAN": -0.49, "PBEsol": -0.44, "RPBE": -0.43}, "r²SCAN's_range": [-0.65, -0.32], "r²SCAN's_standard_error": 0.16, "methods'_agreement_beyond_0.05_eV": {"on_each_member's_sign": {"agree": 2, "disagree": 0}, "on_each_pair's_order": {"agree": 1, "disagree": 0}}}}}, "hops": [{"hop": 1, "cell": 1, "between_sites_of": "Ru", "no_barrier": "From both sites the guest relaxed to within 1 Å of one place, so it makes no hop between them.", "no_binding": "The guest's places with and without the vacancy are 2.5 Å apart, so the difference between two sites would count as binding.", "doubts": ["At the start, the guest lies over 1 Å from its place in the hop of the host's own atom."], "substitution_energy_eV": {"r²SCAN": 0.55, "PBEsol": 0.58, "RPBE": 0.53}, "barrier_of_the_host's_own_atom_eV": {"r²SCAN": 0.1, "PBEsol": 0.12, "RPBE": 0.08}, "vacancy's_formation_energy_with_no_guest_eV": {"r²SCAN": 2.26, "PBEsol": 2.39, "RPBE": 2.13}, "in_r²SCAN": {"with_no_vacancy": {"distance_from_the_site_Å": 0.1, "neighbours": {"Ru": {"count": 7, "shortest_Å": 2.37, "mean_Å": 2.63}, "Ta": {"count": 5, "shortest_Å": 2.62, "mean_Å": 2.94}}, "charge_e": 0.82, "volume_Å³": 2.7, "moment_μB": 0.0}, "at_the_start": {"neighbours": {"Ru": {"count": 8, "shortest_Å": 2.56, "mean_Å": 2.73}, "Ta": {"count": 4, "shortest_Å": 2.77, "mean_Å": 2.91}}, "charge_e": 0.83, "volume_Å³": 3.0, "moment_μB": 0.0, "atoms_near": "Ru 1.65 0.89 -1.74; Ru -1.00 -0.84 2.25; Ru -1.35 1.78 1.42; Ru 1.90 -1.57 -1.05; Ru -1.04 -2.51 -0.03; Ru 1.21 -2.07 1.30; Ru 2.54 0.35 0.95; Ta 1.08 2.51 0.45; Ta -2.83 -0.32 -0.43; Ta -0.41 -1.81 -2.22; Ta 0.71 0.94 2.85; Ru -1.85 2.37 -1.03"}}}, {"hop": 2, "cell": 1, "between_sites_of": "Ru", "barrier_eV": {"r²SCAN": 0.13, "PBEsol": 0.1, "RPBE": 0.12}, "end_over_start_eV": {"r²SCAN": 0.0, "PBEsol": -0.09, "RPBE": -0.01}, "substitution_energy_eV": {"r²SCAN": 0.5, "PBEsol": 0.53, "RPBE": 0.46}, "binding_to_the_vacancy_eV": {"r²SCAN": 0.05, "PBEsol": 0.07, "RPBE": 0.06}, "activation_over_the_host's_own_atom_eV": {"r²SCAN": -0.65, "PBEsol": -0.55, "RPBE": -0.55}, "barrier_of_the_host's_own_atom_eV": {"r²SCAN": 0.73, "PBEsol": 0.59, "RPBE": 0.6}, "vacancy's_formation_energy_with_no_guest_eV": {"r²SCAN": 1.23, "PBEsol": 1.34, "RPBE": 1.17}, "log10_of_the_hop's_rate_per_s": {"100 °C": {"r²SCAN": 11.1, "PBEsol": 11.5, "RPBE": 11.3, "spread": 0.4}, "400 °C": {"r²SCAN": 12.2, "PBEsol": 12.4, "RPBE": 12.2, "spread": 0.2}}, "in_r²SCAN": {"with_no_vacancy": {"distance_from_the_site_Å": 0.1, "neighbours": {"Ru": {"count": 8, "shortest_Å": 2.55, "mean_Å": 2.77}, "Ta": {"count": 3, "shortest_Å": 2.62, "mean_Å": 2.7}}, "charge_e": 0.83, "volume_Å³": 2.9, "moment_μB": 0.0}, "at_the_start": {"neighbours": {"Ru": {"count": 8, "shortest_Å": 2.66, "mean_Å": 2.87}, "Ta": {"count": 4, "shortest_Å": 2.64, "mean_Å": 2.88}}, "charge_e": 0.83, "volume_Å³": 3.2, "moment_μB": 0.0, "atoms_near": "Ta -2.13 -1.05 -1.14; Ta 1.49 1.61 1.49; Ru -1.13 1.80 1.61; Ru 1.70 -1.13 -1.73; Ru 2.02 -1.60 0.85; Ru -2.22 -0.72 1.63; Ru -0.78 0.42 -2.75; Ru 0.17 -2.85 -0.68; Ta -0.32 -2.36 1.93; Ru 2.97 0.68 -0.37; Ta 1.46 1.55 -2.33; Ru 0.09 -0.12 3.16"}, "at_the_top": {"neighbours": {"Ru": {"count": 5, "shortest_Å": 2.57, "mean_Å": 2.85}, "Ta": {"count": 4, "shortest_Å": 2.69, "mean_Å": 2.88}}, "charge_e": 0.84, "volume_Å³": 3.4, "moment_μB": 0.0, "atoms_near": "Ru -0.46 -0.23 -2.52; Ru -0.85 1.16 2.21; Ta 1.75 0.74 1.90; Ta -1.84 -1.76 -0.97; Ru 1.91 -1.69 -1.47; Ta 1.78 0.94 -2.17; Ru -1.84 -1.42 1.89; Ru -2.89 0.67 0.79; Ta -2.37 1.47 -1.46; Ru 3.27 0.13 -0.19; Ru 2.45 -2.15 0.97; Ru 0.47 -3.40 -0.36"}, "moving_most_across_the_top": "the guest", "at_the_end": {"neighbours": {"Ru": {"count": 7, "shortest_Å": 2.58, "mean_Å": 2.79}, "Ta": {"count": 4, "shortest_Å": 2.68, "mean_Å": 2.83}}, "charge_e": 0.83, "volume_Å³": 3.1, "moment_μB": 0.0}, "jump_Å": 1.85, "neighbours_left_behind": 7, "other_atoms_that_moved_over_1_Å": [], "band": [[0.0, 0.0], [0.1, 0.04], [0.2, 0.1], [0.4, 0.11], [0.8, 0.13], [1.0, 0.11], [1.5, 0.04], [1.8, 0.0], [1.9, -0.02], [1.9, -0.05], [1.9, -0.06]], "moved_with_spin": false, "rise_in_the_cell's_pressure_from_start_to_top_GPa": 0.17, "estimated_change_at_a_relaxed_volume_eV": {"barrier": 0.01}}}, {"hop": 3, "cell": 2, "between_sites_of": "Ru", "no_barrier": "The guest hardly rests at its start, as its path rises by under 0.05 eV, on the band or in the single points.", "no_binding": "The pair falls from its start with hardly any barrier, so that is no resting place.", "substitution_energy_eV": {"r²SCAN": 0.82, "PBEsol": 0.77, "RPBE": 0.74}, "barrier_of_the_host's_own_atom_eV": {"r²SCAN": 0.7, "PBEsol": 0.56, "RPBE": 0.57}, "vacancy's_formation_energy_with_no_guest_eV": {"r²SCAN": 2.41, "PBEsol": 2.62, "RPBE": 2.3}, "in_r²SCAN": {"with_no_vacancy": {"distance_from_the_site_Å": 0.1, "neighbours": {"Ru": {"count": 8, "shortest_Å": 2.41, "mean_Å": 2.54}, "Ta": {"count": 4, "shortest_Å": 2.67, "mean_Å": 3.11}}, "charge_e": 0.81, "volume_Å³": 2.6, "moment_μB": 0.0}, "at_the_start": {"neighbours": {"Ru": {"count": 7, "shortest_Å": 2.47, "mean_Å": 2.67}, "Ta": {"count": 3, "shortest_Å": 2.7, "mean_Å": 3.01}}, "charge_e": 0.83, "volume_Å³": 3.0, "moment_μB": 0.0, "atoms_near": "Ru -0.75 -1.87 -1.43; Ru -1.39 -0.67 1.94; Ru -0.24 2.02 1.50; Ru 1.26 -1.34 1.88; Ru 1.35 -0.65 -2.19; Ta 1.50 2.03 -0.94; Ru 2.84 -0.23 -0.05; Ta -1.01 0.86 -2.61; Ru -0.93 2.81 -0.85; Ru 1.74 -2.66 -0.38; Ta -0.65 -3.21 0.87; Ta 2.40 1.32 2.15; Ru -2.82 1.99 0.70"}}}, {"hop": 4, "cell": 3, "between_sites_of": "Ru", "barrier_eV": {"r²SCAN": 0.09, "PBEsol": 0.08, "RPBE": 0.07}, "end_over_start_eV": {"r²SCAN": -0.24, "PBEsol": -0.26, "RPBE": -0.25}, "substitution_energy_eV": {"r²SCAN": 0.36, "PBEsol": 0.36, "RPBE": 0.36}, "binding_to_the_vacancy_eV": {"r²SCAN": 0.02, "PBEsol": 0.08, "RPBE": 0.04}, "activation_over_the_host's_own_atom_eV": {"r²SCAN": -0.32, "PBEsol": -0.32, "RPBE": -0.31}, "barrier_of_the_host's_own_atom_eV": {"r²SCAN": 0.39, "PBEsol": 0.33, "RPBE": 0.33}, "vacancy's_formation_energy_with_no_guest_eV": {"r²SCAN": 1.48, "PBEsol": 1.52, "RPBE": 1.36}, "log10_of_the_hop's_rate_per_s": {"100 °C": {"r²SCAN": 11.7, "PBEsol": 11.8, "RPBE": 12.0, "spread": 0.3}, "400 °C": {"r²SCAN": 12.5, "PBEsol": 12.5, "RPBE": 12.6, "spread": 0.1}}, "in_r²SCAN": {"with_no_vacancy": {"distance_from_the_site_Å": 0.2, "neighbours": {"Ru": {"count": 6, "shortest_Å": 2.42, "mean_Å": 2.58}, "Ta": {"count": 5, "shortest_Å": 2.48, "mean_Å": 2.77}}, "charge_e": 0.81, "volume_Å³": 2.6, "moment_μB": 0.0}, "at_the_start": {"neighbours": {"Ru": {"count": 5, "shortest_Å": 2.42, "mean_Å": 2.59}, "Ta": {"count": 5, "shortest_Å": 2.54, "mean_Å": 2.79}}, "charge_e": 0.81, "volume_Å³": 2.7, "moment_μB": 0.0, "atoms_near": "Ru -1.64 -1.54 -0.88; Ru 2.38 -0.37 0.43; Ru -1.01 1.74 1.46; Ta -0.66 1.24 -2.11; Ta 0.69 -0.01 2.45; Ru 0.56 -2.52 0.23; Ta 1.29 -1.49 -2.06; Ta 1.19 2.70 0.04; Ru 1.90 1.05 -2.08; Ta -2.87 1.01 -0.11"}, "at_the_top": {"neighbours": {"Ru": {"count": 5, "shortest_Å": 2.3, "mean_Å": 2.63}, "Ta": {"count": 5, "shortest_Å": 2.48, "mean_Å": 2.93}}, "charge_e": 0.82, "volume_Å³": 2.9, "moment_μB": 0.0, "atoms_near": "Ru -1.05 -1.25 -1.62; Ru -0.41 2.21 0.96; Ru 1.20 -2.13 -0.35; Ta 1.42 0.59 1.94; Ta -2.32 1.54 -0.61; Ta 0.01 1.57 -2.41; Ru 2.92 0.13 -0.13; Ru 0.34 -2.12 2.08; Ta -2.21 0.29 2.20; Ta 1.89 -1.00 -2.55; Ta -3.31 -1.30 -0.48"}, "moving_most_across_the_top": "the guest", "at_the_end": {"neighbours": {"Ru": {"count": 6, "shortest_Å": 2.48, "mean_Å": 2.72}, "Ta": {"count": 5, "shortest_Å": 2.73, "mean_Å": 2.93}}, "charge_e": 0.82, "volume_Å³": 3.0, "moment_μB": 0.0}, "jump_Å": 2.42, "neighbours_left_behind": 5, "other_atoms_that_moved_over_1_Å": [], "band": [[0.0, 0.0], [0.4, 0.06], [1.0, 0.13], [1.4, 0.07], [1.9, -0.1], [2.3, -0.2], [2.4, -0.23]], "moved_with_spin": false, "rise_in_the_cell's_pressure_from_start_to_top_GPa": 0.12, "estimated_change_at_a_relaxed_volume_eV": {"barrier": 0.01}}}], "run_times": ["r²SCAN relaxations and elastic bands in our DFT code, for a hop into a vacancy, 3 runs (99 atoms): 30 to 74 s each on one H200.", "searches for lower electronic states, and single points in r²SCAN, PBEsol and RPBE, in our DFT code, 6 runs (99 to 100 atoms): 44 to 164 s each on one H200.", "a search for paths on the learned potential PET-MAD-S 1.6, 4 runs (99 atoms): 301 to 598 s each on 4 vCPUs (AMD EPYC).", "r²SCAN relaxations and elastic bands in our DFT code, for a hop into a vacancy, 5 runs (99 atoms): 24 to 46 s each on one H100.", "searches for lower electronic states, and single points in r²SCAN, PBEsol and RPBE, in our DFT code, 9 runs (99 to 100 atoms): 45 to 157 s each on one H100.", "r²SCAN relaxations in our DFT code, of a guest on the host's site, 4 runs (100 atoms): 203 to 717 s each on 8 vCPUs (AMD EPYC 9755, Intel Xeon).", "r²SCAN relaxation of an element's crystal in our DFT code, 2 runs (1 to 2 atoms): 8 to 12 s each on 8 vCPUs (AMD EPYC).", "PBEsol relaxation of an element's crystal in our DFT code, 2 runs (1 to 2 atoms): 7 to 9 s each on 8 vCPUs (AMD EPYC).", "RPBE relaxation of an element's crystal in our DFT code, 2 runs (1 to 2 atoms): 6 to 8 s each on 8 vCPUs (AMD EPYC)."]}